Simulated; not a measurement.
{"formula": "KAc2(IO6)(O2)", "space_group": "P2/m", "property": "effective masses", "method": {"name": "r²SCAN without spin–orbit coupling or phonons, as the bare bands' conductivity masses, averaged over each edge's carriers at 300 K", "program": "The DFT code and BoltzTraP2 26.3.1"}, "notes": ["A carrier's mass is the harmonic mean over directions.", "The distance to the next band is the least at one k-point, among the states within 0.1 eV of the edge.", "Coordinates of k are in the reciprocal axes of the conventional cell.", "The remaining notes are on the crystal's structure and ground state.", "The gap in r²SCAN is typically 20 to 30% too narrow, by our tests."], "caution": "Some of these results are doubtful; see the notes after them.", "structure": {"cell": {"a": 4.523, "b": 5.438, "c": 7.564, "beta": 105.12}, "sites": [["K", "1a", 0, 0, 0], ["Ac", "2n", 0.3819, 0.5, 0.7149], ["I", "1c", 0, 0, 0.5], ["O", "2m", 0.3181, 0, 0.7176], ["O", "2n", 0.162, 0.5, 0.998], ["O", "4o", 0.1803, 0.2575, 0.3967]], "relaxed_in": "r²SCAN", "starting_structure": "a calculated one from the Alexandria database"}, "values": {"electron_mass_mₑ": 0.78, "electron_masses_by_direction_mₑ": {"along b": 0.49, "at 11° from [101]": 0.77, "at 18° from [10−1]": 1.9}, "electron_density_of_states_mass_mₑ": 0.86, "effective_density_of_conduction_states_at_300_K_per_cm3": 2e+19, "conduction_bottom_at": "Γ", "distance_to_the_next_conduction_band_eV": 2.16, "hole_mass_mₑ": 3.5, "hole_masses_by_direction_mₑ": {"at 6° from a": 1.6, "at 6° from the normal to the ab plane": 6.3, "along b": 10}, "hole_density_of_states_mass_mₑ": 3.8, "effective_density_of_valence_states_at_300_K_per_cm3": 1.9e+20, "valence_top_at": "zone-boundary point k = (0.5, 0.5, −0.5)", "distance_to_the_next_valence_band_eV": 0.28}, "ground_state": {"method": "r²SCAN", "program": "dft", "energy_above_hull_meV_per_atom": 34, "magnetic_order": "none"}, "notes_on_the_results": {"on_the_method": {"known_error": "We have no test on bands as narrow as its holes', whose masses depend strongly on the functional, and whose real carriers often hop as small polarons, while in our tests the electrons' masses of 12 semiconductors were 8% off HSE06's."}}, "run_times": {"this_property": ["r²SCAN single point with band energies, 5 runs (12 atoms, 60 k-points): from 9 s (bands at 320 k-points) to 22 s (bands at 258 k-points) on 16 vCPUs, summing to 86 s.", "BoltzTraP2, band interpolation and Boltzmann transport (12 atoms, 3 bands, 618 irreducible k-points): 10 s on 4 vCPUs (AMD EPYC).", "Together these used 24 vCPU-minutes."]}}